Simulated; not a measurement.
{"formula": "Cs2PbO3", "space_group": "Cmcm", "property": "Seebeck coefficient against doping and temperature", "of": {"carriers": "electrons"}, "method": {"name": "Boltzmann equation at a constant relaxation time, on r²SCAN's bands with spin–orbit coupling", "program": "The DFT code and BoltzTraP2 26.3.1", "known_error": "In our only tests with gaps over 1 eV in r²SCAN, on three oxides and TiCoSb, whose gaps reach 2.2 eV, it fell short of all 14 measured coefficients, typically by a third."}, "notes": ["BoltzTraP2 interpolated the bands from 60 k-points that symmetry leaves distinct, and misses further points near the edges by about 2 meV.", "Each mass is that of one parabolic band with as many electrons and the same conductivity or Seebeck coefficient.", "The values without an axis are for grains of all orientations side by side.", "While one sign of carrier conducts, the coefficient depends on how the relaxation time changes with energy, and not on its length. The second set of values has scattering in proportion to the density of states, which in doped crystals missed measurements by more, nearly always falling short, and sometimes had the wrong sign.", "The highest power factor is sought among the dopings of 10¹⁷ to 10²¹ per cm³ that give the coefficient the carriers' own sign, and leave the Fermi level within 0.5 eV of the gap.", "Doping only moves the Fermi level in the static crystal's bands, which is crude at 10²¹ per cm³. Phonon drag and polarons are left out, and whether the crystal can be so doped or so heated isn't calculated.", "The remaining notes are on the crystal's structure and ground state.", "The gap in r²SCAN is typically 20 to 30% too narrow, by our tests."], "values": {"net_doping_per_cm3": [1e+18, 1e+19, 1e+20, 1e+21], "seebeck_coefficient_microvolt_per_K": {"300 K": [-412, -221, -74, -22], "600 K": [-505, -310, -135, -43], "900 K": [-564, -367, -184, -64]}, "seebeck_coefficient_with_scattering_by_density_of_states_microvolt_per_K": {"300 K": [-357, -171, -39, 28], "600 K": [-446, -251, -80, 25], "900 K": [-497, -300, -116, 9]}, "seebeck_coefficient_by_axis_microvolt_per_K": {"a": {"300 K": [-410, -220, -73, -1], "600 K": [-502, -306, -130, -5], "900 K": [-554, -357, -170, -13]}, "b": {"300 K": [-409, -218, -71, 4], "600 K": [-499, -303, -126, 2], "900 K": [-550, -352, -165, -6]}, "c": {"300 K": [-414, -223, -77, -37], "600 K": [-511, -316, -143, -69], "900 K": [-578, -381, -200, -95]}}, "conductivity_over_relaxation_time_1e18_per_ohm_m_s": {"300 K": [0.052, 0.51, 4.5, 24], "600 K": [0.047, 0.46, 4.2, 22], "900 K": [0.041, 0.4, 3.7, 21]}, "conductivity_over_relaxation_time_by_axis_1e18_per_ohm_m_s": {"a": {"300 K": [0.045, 0.45, 3.9, 16], "600 K": [0.04, 0.4, 3.6, 14], "900 K": [0.034, 0.34, 3.0, 13]}, "b": {"300 K": [0.041, 0.4, 3.4, 12], "600 K": [0.036, 0.35, 3.1, 11], "900 K": [0.03, 0.29, 2.6, 9.9]}, "c": {"300 K": [0.069, 0.68, 6.2, 42], "600 K": [0.064, 0.63, 5.9, 41], "900 K": [0.058, 0.58, 5.4, 40]}}, "fermi_level_above_the_conduction_band_bottom_eV": {"300 K": [-0.06, 0.01, 0.13, 0.45], "600 K": [-0.18, -0.05, 0.11, 0.43], "900 K": [-0.32, -0.14, 0.07, 0.41]}, "conductivity_mass_in_electron_masses": {"300 K": [0.55, 0.55, 0.62, 1.2], "600 K": [0.61, 0.61, 0.68, 1.3], "900 K": [0.69, 0.7, 0.76, 1.4]}, "seebeck_mass_in_electron_masses": {"300 K": [0.53, 0.53, 0.55, 0.72], "600 K": [0.55, 0.55, 0.57, 0.73], "900 K": [0.58, 0.58, 0.6, 0.73]}, "highest_power_factor_over_relaxation_time_1e10_W_per_m_K2_s": {"300 K": 2.9, "600 K": 7.7, "900 K": 13}, "doping_at_that_power_factor_per_cm3": {"300 K": 3e+19, "600 K": 9e+19, "900 K": 2e+20}, "seebeck_coefficient_at_that_power_factor_microvolt_per_K": {"300 K": -134, "600 K": -143, "900 K": -148}, "gap_of_these_bands_eV": 2.06}, "structure": {"cell": {"a": 11.381, "b": 7.843, "c": 6.087}, "sites": [["Cs", "8g", 0.1627, 0.1459, 0.25], ["Pb", "4c", 0, 0.5889, 0.25], ["O", "4c", 0, 0.849, 0.25], ["O", "8e", 0.3757, 0, 0]], "relaxed_in": "r²SCAN", "starting_structure": "a calculated one from the Materials Project"}, "ground_state": {"method": "r²SCAN", "program": "dft", "energy_above_hull_meV_per_atom": 0, "magnetic_order": "none"}, "notes_on_the_results": {"notes": ["The bands have a gap of 2.06 eV, against a gap of 2.05 eV without spin–orbit coupling.", "Within 0.3 eV of their bottom, the conduction bands have minima at Γ (one valley)."]}, "run_times": {"this_property": ["r²SCAN+SOC single point with band energies, 3 runs (12 atoms, 36 k-points): from 24 s (bands at 14 k-points) to 49 s (bands at 42 k-points) on 4 vCPUs, summing to 1.9 min.", "BoltzTraP2, band interpolation and Boltzmann transport (12 atoms, 12 bands, 60 irreducible k-points): 5 s on 4 vCPUs (AMD EPYC).", "BoltzTraP2, band interpolation and search for valleys (12 atoms, 12 bands, 60 irreducible k-points): 2 s on 4 vCPUs (Intel Xeon).", "Together these used 8.3 vCPU-minutes."]}}